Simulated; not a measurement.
{"formula": "NaZnSiO3(OH)", "space_group": "P2_12_12_1", "property": "relaxed structure and formation energy", "method": {"name": "r²SCAN", "program": "dft", "known_error": "On oxides and halides in our tests, it missed measured formation enthalpies by 0.07 eV per atom and volumes by 1% on average. Its competing phases and elements may have used any of our builds. Put on one zero, their energies agreed within 0.13 meV per atom in nine of ten, but about one magnetic run in fifty ended in another state."}, "notes": ["A learned potential took the relaxation's first steps, and DFT finished it. No distortion of lower symmetry was looked for, except any that an order of spins or orbitals brings, so the crystal may be unstable against one.", "The hull is built from a list of measured and predicted phases of these elements, in the same method. Most of those were relaxed by a learned potential and then loosely by DFT, which in a few left the potential's cell as it was.", "A label such as O1 counts that element's sites, in the structure's order.", "Our list of phases has no other structure of this formula, so none was compared.", "The gap in r²SCAN is typically 20 to 30% too narrow, by our tests."], "structure": {"cell": {"a": 5.143, "b": 7.648, "c": 9.359}, "sites": [["Na", "4a", 0.0263, 0.2085, 0.3342], ["Zn", "4a", 0.0224, 0.1102, 0.9897], ["H", "4a", 0.0252, 0.2815, 0.6232], ["Si", "4a", 0.0111, 0.4853, 0.8386], ["O", "4a", 0.0815, 0.9625, 0.8263], ["O", "4a", 0.107, 0.1683, 0.5912], ["O", "4a", 0.1321, 0.832, 0.5691], ["O", "4a", 0.1752, 0.5187, 0.3501]], "relaxed_in": "r²SCAN", "before_relaxation": {"source": "a calculated one from the Materials Project", "space_group": "P2_12_12_1", "cell": {"a": 5.225, "b": 7.761, "c": 9.496}, "sites": [["Na", "4a", 0.0244, 0.2052, 0.3339], ["Zn", "4a", 0.0216, 0.1105, 0.9888], ["H", "4a", 0.0264, 0.2801, 0.6251], ["Si", "4a", 0.0115, 0.4846, 0.8385], ["O", "4a", 0.0772, 0.9596, 0.8264], ["O", "4a", 0.1075, 0.1668, 0.5929], ["O", "4a", 0.1335, 0.8323, 0.5698], ["O", "4a", 0.1767, 0.5194, 0.351]]}}, "values": {"formation_energy_eV_per_atom": -2.163, "energy_above_hull_meV_per_atom": 0, "cohesive_energy_eV_per_atom": 4.78, "band_gap_eV": 4.1, "gap_is_direct": true, "least_direct_gap_eV": 4.1, "density_g_per_cm3": 3.27, "volume_Å3_per_atom": 11.5, "magnetic_order": "none", "dimensions_of_bonding": 3, "is_polar": false, "nearest_neighbours_Å": {"H–O": 1.01, "Si–O": 1.62, "Zn–O": 1.93, "Na–O": 2.41}, "neighbours": {"Na": "6 O (5 at 2.41 to 2.50 and 1 at 3.06 Å) [1 more O at 3.21 Å]", "Zn": "4 O at 1.93 to 1.98 Å [ZnO₄ tetrahedron, angles 105 to 119°]", "H": "1 O at 1.01 Å, facing 1 O at 1.56 Å (O–H···O 176°)", "Si": "4 O (2 at 1.62, 1 at 1.63 and 1 at 1.66 Å) [SiO₄ tetrahedron, angles 103 to 114°]", "O1": "1 H at 1.56 Å (bonded to another atom), 1 Si at 1.62 Å, 1 Zn at 1.93 Å (Si–O–Zn 130°) and 1 Na at 2.41 Å", "O2": "1 H at 1.01 Å, 1 Si at 1.66 Å and 2 Na at 2.45 and 2.46 Å", "O3": "1 Si at 1.63 Å, 2 Zn at 1.95 and 1.98 Å and 1 Na at 3.06 Å", "O4": "1 Si at 1.62 Å, 1 Zn at 1.94 Å (Si–O–Zn 125°) and 2 Na at 2.48 and 2.50 Å"}, "shortest_distances_of_other_pairs_Å": {"Zn–Si": 3.07, "Na–Zn": 3.31, "Na–Si": 3.32, "Zn–Zn": 3.35}, "lowest_mixture_of_other_formulas": [{"formula": "Na2Zn2Si2O7", "space_group": "Ama2", "share_of_atoms": 0.722, "formation_energy_eV_per_atom": -2.415, "structure_is_from": "the Materials Project"}, {"formula": "Na2SiO2(OH)2·8H2O", "space_group": "Ibca", "share_of_atoms": 0.229, "formation_energy_eV_per_atom": -1.327, "structure_is_from": "the Materials Project"}, {"formula": "Zn2SiO4", "space_group": "R-3", "share_of_atoms": 0.049, "formation_energy_eV_per_atom": -2.263, "structure_is_from": "the Materials Project"}], "energy_above_that_mixture_meV_per_atom": -5}, "notes_on_the_results": {"notes": ["Through its 6 O, Na shares edges with 1 Zn and 1 Si, and corners with 4 Na (Na–O–Na 112 to 113°), 3 Zn and 4 Si. Through its 4 O, Zn shares an edge with 1 Na, and corners with 3 Na, 2 Zn (Zn–O–Zn 117°) and 4 Si. Through its 4 O, Si shares an edge with 1 Na, and corners with 4 Na and 4 Zn.", "The formation energy is relative to bcc Na, hcp Zn, H₂ molecules, diamond Si and O₂ molecules.", "The relaxed crystal is itself among the listed phases, one from the Materials Project, and the Materials Project or the COD lists a sample in its space group.", "No moments survive from a start with parallel spins.", "The band gap is direct, at Γ."]}, "run_times": {"relaxation_and_ground_state": ["The learned potential PET-MAD, first guess at the structure, which DFT may not use (32 atoms): 15 s on 4 vCPUs (AMD EPYC).", "r²SCAN single point, 2 runs (32 atoms): 14 s (108 k-points) and 15 s (45 k-points, spin-polarised) on 16 vCPUs (AMD EPYC).", "r²SCAN relaxation (32 atoms, 45 k-points, 5 steps): 12 s on 16 vCPUs (AMD EPYC).", "r²SCAN single point with band energies (32 atoms, 45 k-points, bands at 54 k-points): 21 s on 16 vCPUs (AMD EPYC).", "r²SCAN single point with band energies (32 atoms, 45 k-points, bands at 4 k-points): 21 s on 4 vCPUs (AMD EPYC).", "Together these used 19 vCPU-minutes."]}}